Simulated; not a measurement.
{"formula": "Mn5Fe4O12", "space_group": "P-1", "property": "magnetic ground state among collinear orders", "method": {"name": "r²SCAN+U (U = 1.7 eV on Mn and 2.5 eV on Fe)", "program": "dft", "known_error": "On oxides and halides with a U in our tests, it told rightly whether a magnet has a net moment or is an antiferromagnet in 158 of 184, missed measured ordered moments by 0.3 μB on average, and gave an order to 10 of 11 that really have none. Its competing phases and elements may have used any of our builds. Put on one zero, their energies agreed within 0.13 meV per atom in nine of ten, but about one magnetic run in fifty ended in another state."}, "notes": ["The moments are spins alone, and a site's is that within a sphere whose radius is about 0.4 of its atom's shortest bond.", "A label such as Mn1 counts that element's sites, in the structure's order.", "In our tests on oxides, the gap in r²SCAN with a U missed measured ones by 0.5 eV on average, and was about as often too wide as too narrow."], "caution": "Some of these results are doubtful; see the notes after them.", "values": {"magnetic_order": "ferrimagnetic", "kind_of_order_is_decided_in_this_method": true, "net_moment_μB_per_formula_unit": 3.0, "magnetisation_T": 0.15, "site_moments_μB": {"Mn1": 3.43, "Mn2": 3.43, "Mn3": 3.94, "Mn4": 3.46, "Mn5": 3.93, "Mn6": 3.98, "Fe1": -3.94, "Fe2": -3.95, "Fe3": -3.94, "Fe4": -3.97, "Fe5": -3.95, "O1": -0.17, "O2": -0.13, "O3": -0.17, "O4": -0.17, "O5": -0.04, "O6": -0.25, "O7": -0.04, "O8": -0.17, "O9": -0.17, "O10": -0.14, "O11": -0.25, "O12": -0.17}, "list_of_orders": [{"order": "the ground state's order (spins opposed in all of the Fe1–Mn2 pairs at 3.00 Å, all of the Fe4–Mn4 pairs at 3.00 Å, all of the Fe3–Mn1 pairs at 3.00 Å, none of the Fe3–Fe5 pairs at 3.00 Å and none of the Mn4–Mn5 pairs at 3.51 Å)", "energy_meV_per_magnetic_atom": -119}, {"order": "spins opposed in all of the Fe1–Mn2 pairs at 3.00 Å, all of the Fe4–Mn4 pairs at 3.00 Å, all of the Fe3–Mn1 pairs at 3.00 Å, all of the Fe3–Fe5 pairs at 3.00 Å and none of the Mn4–Mn5 pairs at 3.51 Å", "energy_meV_per_magnetic_atom": -97}, {"order": "spins opposed in none of the Fe1–Mn2 pairs at 3.00 Å, all of the Fe4–Mn4 pairs at 3.00 Å, half of the Fe3–Mn1 pairs at 3.00 Å, half of the Fe3–Fe5 pairs at 3.00 Å and none of the Mn4–Mn5 pairs at 3.51 Å", "energy_meV_per_magnetic_atom": -96}, {"order": "parallel spins", "energy_meV_per_magnetic_atom": 0}]}, "structure": {"cell": {"a": 5.953, "b": 6.068, "c": 14.787, "alpha": 91.75, "beta": 90.39, "gamma": 118.72}, "sites": [["Mn", "1a", 0, 0, 0], ["Mn", "1e", 0.5, 0.5, 0], ["Mn", "2i", 0.1622, 0.3368, 0.5415], ["Mn", "2i", 0.1677, 0.8356, 0.6668], ["Mn", "2i", 0.1728, 0.3344, 0.7907], ["Mn", "2i", 0.4957, 0.0054, 0.8754], ["Fe", "1c", 0, 0.5, 0], ["Fe", "1f", 0.5, 0, 0.5], ["Fe", "2i", 0.1664, 0.3303, 0.1665], ["Fe", "2i", 0.3319, 0.1641, 0.3334], ["Fe", "2i", 0.3323, 0.664, 0.3332], ["O", "2i", 0.0076, 0.0336, 0.2542], ["O", "2i", 0.0276, 0.4986, 0.2495], ["O", "2i", 0.1356, 0.8203, 0.9251], ["O", "2i", 0.1564, 0.332, 0.4034], ["O", "2i", 0.1857, 0.3574, 0.9277], ["O", "2i", 0.1944, 0.8549, 0.4108], ["O", "2i", 0.2966, 0.1562, 0.082], ["O", "2i", 0.3238, 0.6275, 0.0807], ["O", "2i", 0.3426, 0.7046, 0.5877], ["O", "2i", 0.3633, 0.1716, 0.5827], ["O", "2i", 0.4699, 0.4724, 0.2559], ["O", "2i", 0.4918, 0.0031, 0.7371]], "relaxed_in": "r²SCAN+U (U = 1.7 eV on Mn and 2.5 eV on Fe)", "starting_structure": "a calculated one from the Materials Project"}, "ground_state": {"method": "r²SCAN+U", "program": "dft", "energy_above_hull_meV_per_atom": 8}, "notes_on_the_results": {"notes": ["By their coarse meshes of k-points, the list's energies can be several meV off.", "Spins are opposed in all of the Fe3–Mn1 pairs at 2.97 Å and in all of the Fe1–Mn2 pairs at 2.98 Å.", "This is the lowest state found from 90 collinear starts. The list's distances and energies, per Mn or Fe atom, are from rougher runs with fewer k-points, on the structure relaxed from parallel spins. With the two compared states relaxed and with the full k-points, this state lies 130 meV per Mn or Fe atom below parallel spins. The list leaves out further states, from −95 up.", "The electrons with a U may settle in several states, and this is the lowest that a search found in this cell."]}}